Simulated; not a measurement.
{"formula": "FeCo3", "space_group": "Fm-3m", "property": "thermal expansion", "method": {"name": "the quasi-harmonic approximation to first order (Grüneisen's relation), by finite displacements in r²SCAN", "program": "The DFT code for the forces and stresses, with our own scripts for the phonons and their sums", "known_error": "In our test of r²SCAN on 24 metals, mostly elements, the mean coefficient near 300 K was typically 10% from the measured one, and nine in ten were within 27%."}, "notes": ["The phonons are frozen waves at 2 special wavevectors, in supercells of up to 16 atoms, with the crystal pulled and pushed by up to 0.8%.", "The modes and the stiffness are kept as at 0 K, so above 300 K a real crystal's coefficient usually rises further than these do.", "The full quasi-harmonic approximation, which lets the crystal soften as it swells and here, as a simplification, takes each frequency as a straight line in the strain, is no surer than the first order.", "In our test, a finer set of wavevectors typically moved the Grüneisen parameter of a group of modes by under 0.1, but by up to 0.4, and its mean frequency by up to 6%.", "The listed modes are at the volume of 0 K, and their Grüneisen parameters are for pressure from all sides. A single mode's is less sure than a group's, above all at a low frequency.", "Left out are defects, melting and other changes of phase, and any anharmonicity beyond the modes' shift with strain.", "The spins are held in their order of 0 K at every temperature, so the change of volume as that order is lost, as in Invar, is left out too, as is their heat capacity.", "In our test the first-order coefficient in plain r²SCAN was 15% too low for Ti, and 11% for Cu.", "In our test of r²SCAN on magnetic metals, the mean coefficient was 1% too high for Fe, 18% too high for Co, 19% too low for Ni (against values from memory), and 2.4 times the measured one for Cr, which is near its Néel point.", "A mean coefficient is over the directions, and at one temperature unless a range is named. The bulk moduli are Reuss's bound. Those at 0 and 300 K are the static lattice's at those temperatures' volumes, so they have only the softening that comes from swelling. The modes are grouped by frequency, and their Grüneisen parameters are weighted by heat capacity. Those, the thermal pressures and any compliances are at the volume of 0 K with zero-point motion, and the mean coefficient is the thermal pressure over three times the modulus there.", "Wavevectors q are in the reciprocal axes of the conventional cell.", "The remaining notes are on the crystal's structure and ground state.", "r²SCAN puts the magnetic metals Cr, Fe and Co too low in energy beside many of their compounds, so one that has been made can seem unstable, most of all where that element is among its competing phases.", "r²SCAN can give a metal moments that are too large, or that the real one lacks, and can choose the wrong order."], "structure": {"cell": {"a": 5.634}, "sites": [["Fe", "4a", 0, 0, 0], ["Co", "4b", 0.5, 0.5, 0.5], ["Co", "8c", 0.25, 0.25, 0.25]], "relaxed_in": "r²SCAN", "starting_structure": "an ordered model of a disordered alloy, made by putting other elements into a structure from the Materials Project or the Crystallography Open Database and relaxing it with the learned potential PET-OMat"}, "values": {"mean_linear_expansion_at_300_K_1e-6_per_K": 8.7, "mean_linear_expansion_by_temperature_1e-6_per_K": {"100 K": 4.4, "200 K": 7.7, "300 K": 8.7, "400 K": 9.1, "500 K": 9.3, "700 K": 9.5, "1000 K": 9.7, "1300 K": 9.8}, "mean_linear_expansion_from_300_to_1000_K_1e-6_per_K": 9.4, "fully_quasi_harmonic_expansion_at_300_K_1e-6_per_K": 9.0, "electrons_part_of_expansion_1e-6_per_K": 0.1, "mean_gruneisen_parameter_at_300_K": 1.48, "mean_frequency_by_third_of_the_modes_cm-1": {"lowest": 153, "middle": 211, "highest": 270}, "gruneisen_parameter_by_third_of_the_modes": {"lowest": 1.1, "middle": 1.6, "highest": 2.0}, "part_of_mean_expansion_by_third_of_the_modes_1e-6_per_K": {"lowest": 2.1, "middle": 3.0, "highest": 3.5}, "thermal_pressure_at_300_K_MPa_per_K": 5.1, "zero_point_swelling_percent_of_volume": 0.46, "volume_at_300_K_Å3_per_atom": 11.28, "density_at_300_K_g_per_cm3": 8.56, "static_bulk_modulus_GPa": 202, "bulk_modulus_at_0_K_GPa": 198, "bulk_modulus_at_300_K_GPa": 194, "heat_capacity_at_constant_pressure_at_300_K_J_per_K_mol_atoms": 23.7, "specific_heat_at_300_K_J_per_g_K": 0.408, "electrons_part_of_heat_capacity_J_per_K_mol_atoms": 0.6, "calculated_wavevectors": [{"at": "q = (1/4, 1/4, 1/4)", "percent_of_zone": 25.0, "modes_as_cm-1_and_gruneisen_parameter": [[80, 1.0], [80, 1.0], [159, 1.9], [181, 1.05], [200, 1.58], [200, 1.58], [234, 1.53], [243, 1.94], [243, 1.94], [264, 1.95], [264, 1.95], [273, 1.99]]}, {"at": "q = (3/4, 1/4, 1/4)", "percent_of_zone": 75.0, "modes_as_cm-1_and_gruneisen_parameter": [[145, 1.1], [152, 0.7], [173, 1.31], [178, 0.95], [184, 1.45], [207, 1.13], [213, 1.67], [229, 1.84], [245, 1.87], [275, 1.87], [282, 2.04], [289, 2.1]]}]}, "ground_state": {"method": "r²SCAN", "program": "dft", "energy_above_hull_meV_per_atom": 29, "magnetic_order": "ferromagnetic"}, "notes_on_the_results": {"notes": ["The wavevectors were chosen by the learned potential PET-OMat, which gives 10.7 × 10⁻⁶/K for the mean coefficient, on a structure that the potential relaxed and DFT didn't. In our tests such a set typically missed a denser one's mean coefficient by 1%, and one time in ten by 4%.", "No mode at these wavevectors has a negative Grüneisen parameter.", "In DFT the crystal has no imaginary mode at the wavevectors that were calculated for these numbers, near the volume that zero-point motion gives it. The electrons are smeared by 0.25 eV, which can hide an instability that comes from states near the Fermi level. The crystal is stable throughout the zone in the learned potential PET-OMat, on a structure that the potential relaxed and DFT didn't.", "A separate calculation of its harmonic spectrum, by frozen waves, found no imaginary mode at its own wavevectors."]}, "run_times": {"this_property": ["The learned potential PET-OMat, relaxation, and quasi-harmonic phonons in supercells (4-atom unit cell): 33 s on 4 vCPUs (AMD EPYC).", "r²SCAN single point, 6 runs (4 atoms, 15×15×15 k-mesh, spin-polarised): 16 to 19 s each on 4 vCPUs (AMD EPYC), summing to 1.7 min.", "r²SCAN single point, 12 runs (16 atoms, 180 k-points, spin-polarised): 45 to 72 s each on 16 vCPUs (AMD EPYC), summing to 11 min.", "Together these used 3.0 vCPU-hours."]}}